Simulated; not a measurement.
{"formula": "V2SiTe4", "space_group": "P2_1/c", "property": "electric field gradients and quadrupole couplings", "method": {"name": "r²SCAN+rVV10", "program": "dft", "known_error": "In our tests on 74 crystals, none a known magnet or with a U, 83 quadrupole couplings lay typically 10% from the measured ones, but small ones can be far off, and in four salts with nearly degenerate d orbitals Fe's Mössbauer splittings were mostly 1.6 to 3 times too large."}, "notes": ["The gradients are for atoms at rest. Vzz is the tensor's principal value of largest size. A coupling is the size of eQVzz/h, for the isotope's tabulated quadrupole moment Q (Stone, IAEA, INDC(NDS)-0833, 2021). A site's number counts its element's sites in the structure's order.", "Spin–orbit coupling is left out, which can move the gradients at and beside Te. In our tests it moved some heavy elements' by next to nothing, and Bi's in Bi₂Se₃ by over half.", "The gradients are those of the magnetic state, whose order, uneven filling of the orbitals or slight distortion can give a site a gradient or an asymmetry that the structure's symmetry forbids. Where it makes a site's atoms differ, the largest is given. An NQR line leaves out the hyperfine field of that order, which would split it.", "The remaining notes are on the crystal's structure and ground state.", "Without a U, the gap in r²SCAN+rVV10 of a compound with moments on an open d shell can be several times too narrow.", "r²SCAN+rVV10 can choose the wrong magnetic order, or give one to a crystal that really has none."], "values": {"sites": {"V1": {"Vzz_1e21_V_per_m2": -3.92, "asymmetry": 0.37, "Vzz_axis": "towards a neighbouring V", "isotope": "51V", "quadrupole_coupling_size_MHz": 4.92, "highest_NQR_line_MHz": 1.04}, "V2": {"Vzz_1e21_V_per_m2": -3.93, "asymmetry": 0.38, "Vzz_axis": "towards a neighbouring V", "isotope": "51V", "quadrupole_coupling_size_MHz": 4.95, "highest_NQR_line_MHz": 1.04}, "Si": {"Vzz_1e21_V_per_m2": -5.22, "asymmetry": 0.57}, "Te1": {"Vzz_1e21_V_per_m2": -19.2, "asymmetry": 0.38}, "Te2": {"Vzz_1e21_V_per_m2": -19.3, "asymmetry": 0.37}, "Te3": {"Vzz_1e21_V_per_m2": -19.2, "asymmetry": 0.38}, "Te4": {"Vzz_1e21_V_per_m2": -19.3, "asymmetry": 0.39}}}, "structure": {"cell": {"a": 6.24, "b": 7.646, "c": 14.898, "beta": 106.96}, "sites": [["V", "4e", 0.1486, 0.0343, 0.2498], ["V", "4e", 0.3517, 0.7156, 0.2501], ["Si", "4e", 0.2499, 0.1251, 0.7503], ["Te", "4e", 0.0614, 0.2394, 0.8774], ["Te", "4e", 0.1155, 0.7378, 0.8772], ["Te", "4e", 0.3846, 0.5118, 0.6226], ["Te", "4e", 0.4379, 0.0115, 0.6229]], "relaxed_in": "r²SCAN+rVV10", "starting_structure": "a guess, made by putting other elements into another crystal's structure, and relaxing or resizing it with learned potentials"}, "ground_state": {"method": "r²SCAN+rVV10", "program": "dft", "energy_above_hull_meV_per_atom": 67, "magnetic_order": "ferrimagnetic"}, "notes_on_the_results": {"notes": ["By Löwdin's projections, V1's d orbitals hold 4.01 electrons, and dxy + dx²−y² − (dxz + dyz)/2 − dz² is −0.18, with z along the axis of Vzz; V2's d orbitals hold 4.01 electrons, and dxy + dx²−y² − (dxz + dyz)/2 − dz² is −0.18, with z along the axis of Vzz. These counts move charge from anions to cations, so they compare only between sites with like neighbours, and to about 0.03 electron. A positive imbalance makes Vzz more positive, but uneven p orbitals, which aren't counted, often outweigh it.", "The remaining notes are on the crystal's structure and ground state.", "Its opposed V moments are equal, as in an antiferromagnet, and it counts as ferrimagnetic only because no symmetry relates their sites."]}, "run_times": {"this_property": ["r²SCAN+rVV10 single point with electric field gradients (28 atoms, 60 k-points, spin-polarised): 97 s on 16 vCPUs (AMD EPYC).", "r²SCAN+rVV10 single point (28 atoms, 60 k-points, spin-polarised): 2.5 min on 16 vCPUs (AMD EPYC).", "Together these used 66 vCPU-minutes."]}}